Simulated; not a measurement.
{"molecule": "FeCp(OH)", "what": "How (cyclopentadienyl)(hydroxo)iron ionises, takes up an electron and breaks into ions, in the gas", "formula": "C5H6FeO", "ligands": {"Cp": "cyclopentadienyl", "OH": "hydroxo"}, "about": "Each species is calculated as one molecule in vacuum, in its lowest form found. Molecules are chosen to fill series, and some have never been made.", "series": ["The ions of MCp(OH), in the gas", "The ions of Fe(OH)X, in the gas", "The ions of FeCpX, in the gas", "The ions of FeCp₂₋ₙ(OH)ₙ, in the gas", "Ions by the loss of Cp from MCp(OH), in the gas", "Ions by the loss of X from Fe(OH)X, in the gas", "Ions by the loss of Cp from FeCpX, in the gas", "Ions by the loss of OH from MCp(OH), in the gas", "Ions by the loss of OH from Fe(OH)X, in the gas", "Ions by the loss of X from FeCpX, in the gas"], "method": {"program": "PySCF 2.15.1, with density fitting. Our own code converges most of its orbitals, by direct minimisation, moves the atoms, and does some of its sums in a faster order.", "structures": "Relaxed in ωB97X-D3(BJ) and def2-TZVP (def2-SVP on C and H past 12 atoms), with core potentials beyond Kr, and with diffuse s and p functions for an anion. Differences of its forces gave the harmonic vibrations. Hirshfeld's charges and spins rest on spherical, spin-restricted Hartree–Fock atoms in their ground configurations, with fractional fillings.", "search": "A neutral's shapes, conformers and spins were searched with the learned potential OrbMol-v2, and then with DFT. Each ion was relaxed in its likely spins, first in def2-SVP, from the neutral's structure, from forms that the potential proposed and, with up to 8 atoms, from stretched and bent ones. It's the lowest form that any start reached, even if its bonds changed. Other isomers weren't searched for, and may lie lower.", "energies": "Differences of single points on those structures, with all electrons and scalar relativity (X2C), in x2c-TZVPPall with diffuse s, p and d functions (on H, x2c-TZVPall with a diffuse s). Each electronic state is the lowest found in ωB97X-D3(BJ), and the other methods start from it. Open shells are unrestricted, and so is a singlet where that was found to lower it. The main method is ωB97M-V, whose VV10 term is added after convergence, and B2GP-PLYP is a double hybrid. Each species has the spin that is lowest in ωB97M-V, unless all three other functionals put another lower. PBE0, and r²SCAN more so, tend to spread a hole or an extra electron too widely, which makes such ions too stable. An anion counts only if it holds its electron, in ωB97M-V and at its own structure, since the energy of one that doesn't depends on the basis.", "CCSD(T)": "On BHandHLYP's determinant of the same state, in x2c-QZVPPall with diffuse s to f functions (on H, x2c-TZVPPall with diffuse s and p). The empty orbitals are cut to the natural ones with fillings over about 10⁻⁴, and MP2 adds the rest. The valence is correlated, with the outer core of groups 1 to 12 and the filled d shell of groups 13 and 14. It isn't extrapolated to a complete basis.", "shared_terms": "Every method's value includes the same spin–orbit shift, from two-component X2C with Boettger's screening, in a split-valence basis, with 30% exact and 70% non-collinear Slater exchange, whose spin part is scaled where a transition metal's spin would otherwise change. In tests that scaling itself lowered a state by up to 0.14 eV (2% of an ionisation energy), and which states had it isn't recorded. The shift can also miss much of a degenerate level's lowering, which matters most in small radicals of heavy metals. Adiabatic values and thresholds are for 0 K, with the same unscaled zero-point energies. Vertical ones have none. An affinity is positive where the anion lies below the neutral.", "neutrals_whose_search_was_refined_in_PBE0-D3(BJ)_in_dft": ["FeCp(OH)", "Cp", "FeCp", "OH"]}, "checks_against_measurements": ["On 24 measured vertical ionisation energies of transition metals' compounds (d⁰ and d¹⁰ halides and oxides, metallocenes and two carbonyls), ωB97M-V is off by a mean of 0.22 eV (2.3%), which passes the limit of 5% that was set beforehand, as do its trends. It had no case like this one, so this counts as unchecked.", "On 23 measured adiabatic ionisation energies of transition metals' compounds (small oxides, carbonyls, Cp compounds and three monofluorides), ωB97M-V is off by a mean of 0.22 eV (2.9%), which passes the limit of 5% that was set beforehand, as do its trends. It had no case like this one, so this counts as unchecked.", "On 36 measured adiabatic electron affinities of transition metals' compounds (mostly oxides and carbonyls, with only two halides), ωB97M-V is off by a mean of 0.20 eV (9.8%), which passes the limit of 12% that was set beforehand, as do its trends. It had no case like this one, so this counts as unchecked.", "On 14 measured vertical detachment energies (two thirds of them of metal halides' closed-shell anions), ωB97M-V is off by a mean of 0.13 eV (2.7%), but that is too few to judge. It gave no value for 1 more. Its mean signed error is -2.0%, and its largest is 0.22 eV. Its differences between related molecules are 17% off, and 5 of the 5 that are clearly not zero have the right sign. The other methods' mean errors are PBE0-D3(BJ) 11.1% on 14, r²SCAN-D4 15.0% on 14, B2GP-PLYP-D3(BJ) 5.4% on 14, CCSD(T) 1.2% on 14.", "On 16 measured thresholds of dissociative ionisation (of halomethanes, three hydrides and three carbonyls), ωB97M-V is off by a mean of 0.25 eV (2.1%), which passes the limit of 3% that was set beforehand, as do its trends. It had no case like this one, so this counts as unchecked.", "Vertical affinities and the other thresholds have no check of their own."], "check_of_the_search": "120 of these molecules, of up to 25 atoms, were drawn at random and calculated again from other starts, with twice the search. Of 63 main-group ones, 59 kept their ionisation energies and adiabatic affinity within 0.05 eV (about 0.5% of an ionisation energy), and in 1 a value changed by over 0.2 eV or only one search found the ion. Of 57 with a transition metal, 54 kept their ionisation energies and adiabatic affinity within 0.05 eV (about 0.5% of an ionisation energy), and in none a value changed by over 0.2 eV or only one search found the ion.", "check_in_a_second_code": "Psi4 1.11 repeated ωB97M-V's single points for 56 small molecules drawn at random, from its own first guess and with no search for the electronic state. Of 99 adiabatic ionisation energies and affinities, 88 agree within 0.02 eV (about 0.2% of an ionisation energy, or 1% of an affinity), and 9 differ by over 0.1 eV. In 8 of those Psi4's total energies are the higher, as they would be if it stopped in a higher state. The median difference is 0.3 meV. ", "doubts": ["Some of these results are doubtful; see the notes after them."], "ionisation": {"vertical_ionisation_energy": {"eV": {"ωB97M-V": 8.15, "PBE0-D3(BJ)": 8.0, "r²SCAN-D4": 7.67, "B2GP-PLYP-D3(BJ)": 8.31, "CCSD(T)": 8.18}, "agreement": "They agree on its sign, and span 0.64 eV (8% of ωB97M-V's).", "of_which_eV": {"spin–orbit": -0.04}}, "adiabatic_ionisation_energy": {"eV": {"ωB97M-V": 7.95, "PBE0-D3(BJ)": 7.82, "r²SCAN-D4": 7.47, "B2GP-PLYP-D3(BJ)": 8.14, "CCSD(T)": 7.93}, "agreement": "They agree on its sign, and span 0.67 eV (8% of ωB97M-V's).", "of_which_eV": {"zero-point": 0.0, "spin–orbit": 0.0}}, "the_ion's_relaxation_from_the_neutral's_structure_in_ωB97M-V_eV": -0.23, "the_orbital_that_is_emptied_in_ωB97M-V": {"percent_on": {"C 2p": 74, "Fe 3d": 16, "O 2p": 8}, "rms_radius_Å": 1.9, "without_that_electron_it_is_a": "quartet"}}, "attachment": {"vertical_electron_affinity": {"eV": {"ωB97M-V": 0.52, "PBE0-D3(BJ)": 0.37, "r²SCAN-D4": 0.61, "B2GP-PLYP-D3(BJ)": -0.06, "CCSD(T)": 0.43}, "agreement": "They disagree on its sign, and span 0.67 eV (129% of ωB97M-V's).", "of_which_eV": {"spin–orbit": 0.0}}, "adiabatic_electron_affinity": {"eV": {"ωB97M-V": 0.67, "PBE0-D3(BJ)": 0.51, "r²SCAN-D4": 0.71, "B2GP-PLYP-D3(BJ)": 0.22, "CCSD(T)": 0.59}, "agreement": "They agree on its sign, and span 0.49 eV (73% of ωB97M-V's).", "of_which_eV": {"zero-point": 0.06, "spin–orbit": 0.0}}, "anion's_vertical_detachment_energy": {"eV": {"ωB97M-V": 0.82, "PBE0-D3(BJ)": 0.66, "r²SCAN-D4": 0.88, "B2GP-PLYP-D3(BJ)": 0.34, "CCSD(T)": 0.78}, "agreement": "They agree on its sign, and span 0.54 eV (66% of ωB97M-V's).", "of_which_eV": {"spin–orbit": 0.0}}, "the_ion's_relaxation_from_the_neutral's_structure_in_ωB97M-V_eV": -0.09, "the_extra_electron's_orbital_in_the_relaxed_anion_in_ωB97M-V": {"percent_on": {"Fe 3d": 57, "Fe 4s": 36, "beyond the free atoms' filled and partly filled shells": 5}, "rms_radius_Å": 1.6, "without_that_electron_it_is_a": "quintet"}}, "breaking": {"a_threshold_is": "The least energy that an electron has to bring, for two parts at rest in their lowest forms. An ion can appear later than that, since no barrier or rate of breaking is calculated, and attachment happens only at the molecule's resonances, which aren't calculated either. A negative threshold means that the step gives out energy. To break a bond into neutrals or an ion pair, an electron usually has to excite the molecule first, which can take several eV more than the energy given. Only the breaks that are listed were calculated, and another, such as one within a ligand or the loss of H2 or HX, may need less.", "breaks": [{"parts": [{"species": "Fe(OH)", "name": "hydroxoiron", "spins": {"Fe(OH)": "sextet", "Fe(OH)⁺": "quintet", "Fe(OH)⁻": "quintet"}, "in_ωB97M-V_eV": {"adiabatic ionisation energy": 7.44, "adiabatic electron affinity": 1.3}}, {"species": "Cp", "name": "cyclopentadienyl radical", "spins": {"Cp": "doublet", "Cp⁺": "triplet", "Cp⁻": "singlet"}, "in_ωB97M-V_eV": {"adiabatic ionisation energy": 8.32, "adiabatic electron affinity": 1.78}}], "thresholds": [{"bond dissociation energy at 0 K": "FeCp(OH) → Fe(OH) + Cp", "eV": {"ωB97M-V": 3.73, "PBE0-D3(BJ)": 3.54, "r²SCAN-D4": 3.6, "B2GP-PLYP-D3(BJ)": 3.61, "CCSD(T)": 3.82}, "agreement": "They agree on its sign, and span 0.28 eV (8% of ωB97M-V's).", "of_which_eV": {"zero-point": -0.16, "spin–orbit": 0.0}}, {"dissociative ionisation": "e⁻ + FeCp(OH) → Fe(OH)⁺ + Cp + 2 e⁻", "eV": {"ωB97M-V": 11.17, "PBE0-D3(BJ)": 11.15, "r²SCAN-D4": 11.24, "B2GP-PLYP-D3(BJ)": 11.2, "CCSD(T)": 11.47}, "agreement": "They agree on its sign, and span 0.32 eV (3% of ωB97M-V's).", "of_which_eV": {"zero-point": -0.16, "spin–orbit": 0.0}, "dissociation_energy_of_FeCp(OH)⁺_into_these_in_ωB97M-V_eV": 3.22}, {"dissociative ionisation": "e⁻ + FeCp(OH) → Fe(OH) + Cp⁺ + 2 e⁻", "eV": {"ωB97M-V": 12.05, "PBE0-D3(BJ)": 11.79, "r²SCAN-D4": 11.79, "B2GP-PLYP-D3(BJ)": 11.79, "CCSD(T)": 12.22}, "agreement": "They agree on its sign, and span 0.43 eV (4% of ωB97M-V's).", "of_which_eV": {"zero-point": -0.08, "spin–orbit": 0.0}, "dissociation_energy_of_FeCp(OH)⁺_into_these_in_ωB97M-V_eV": 4.1}, {"dissociative attachment": "e⁻ + FeCp(OH) → Fe(OH)⁻ + Cp", "eV": {"ωB97M-V": 2.43, "PBE0-D3(BJ)": 2.45, "r²SCAN-D4": 2.41, "B2GP-PLYP-D3(BJ)": 2.51, "CCSD(T)": 2.61}, "agreement": "They agree on its sign, and span 0.20 eV (8% of ωB97M-V's).", "of_which_eV": {"zero-point": -0.17, "spin–orbit": 0.0}, "dissociation_energy_of_FeCp(OH)⁻_into_these_in_ωB97M-V_eV": 3.1}, {"dissociative attachment": "e⁻ + FeCp(OH) → Fe(OH) + Cp⁻", "eV": {"ωB97M-V": 1.95, "PBE0-D3(BJ)": 1.81, "r²SCAN-D4": 1.91, "B2GP-PLYP-D3(BJ)": 1.77, "CCSD(T)": 2.01}, "agreement": "They agree on its sign, and span 0.24 eV (12% of ωB97M-V's).", "of_which_eV": {"zero-point": -0.16, "spin–orbit": 0.0}, "dissociation_energy_of_FeCp(OH)⁻_into_these_in_ωB97M-V_eV": 2.62}, {"ion pair": "e⁻ + FeCp(OH) → Fe(OH)⁺ + Cp⁻ + e⁻", "eV": {"ωB97M-V": 9.39, "PBE0-D3(BJ)": 9.42, "r²SCAN-D4": 9.55, "B2GP-PLYP-D3(BJ)": 9.37, "CCSD(T)": 9.66}, "agreement": "They agree on its sign, and span 0.29 eV (3% of ωB97M-V's).", "of_which_eV": {"zero-point": -0.16, "spin–orbit": 0.0}}]}, {"parts": [{"species": "FeCp", "name": "(cyclopentadienyl)iron", "spins": {"FeCp": "sextet", "FeCp⁺": "quintet", "FeCp⁻": "quintet"}, "in_ωB97M-V_eV": {"adiabatic ionisation energy": 6.49, "adiabatic electron affinity": 0.87}}, {"species": "OH", "name": "hydroxyl radical", "spins": {"OH": "doublet", "OH⁺": "triplet", "OH⁻": "singlet"}, "in_ωB97M-V_eV": {"adiabatic ionisation energy": 12.98, "adiabatic electron affinity": 1.7}}], "thresholds": [{"bond dissociation energy at 0 K": "FeCp(OH) → FeCp + OH", "eV": {"ωB97M-V": 4.62, "PBE0-D3(BJ)": 4.37, "r²SCAN-D4": 4.45, "B2GP-PLYP-D3(BJ)": 4.48, "CCSD(T)": 4.57}, "agreement": "They agree on its sign, and span 0.25 eV (5% of ωB97M-V's).", "of_which_eV": {"zero-point": -0.11, "spin–orbit": 0.0}}, {"dissociative ionisation": "e⁻ + FeCp(OH) → FeCp⁺ + OH + 2 e⁻", "eV": {"ωB97M-V": 11.12, "PBE0-D3(BJ)": 10.99, "r²SCAN-D4": 11.12, "B2GP-PLYP-D3(BJ)": 11.16, "CCSD(T)": 11.3}, "agreement": "They agree on its sign, and span 0.31 eV (3% of ωB97M-V's).", "of_which_eV": {"zero-point": -0.1, "spin–orbit": 0.0}, "dissociation_energy_of_FeCp(OH)⁺_into_these_in_ωB97M-V_eV": 3.17}, {"dissociative ionisation": "e⁻ + FeCp(OH) → FeCp + OH⁺ + 2 e⁻", "eV": {"ωB97M-V": 17.6, "PBE0-D3(BJ)": 17.33, "r²SCAN-D4": 17.44, "B2GP-PLYP-D3(BJ)": 17.41, "CCSD(T)": 17.5}, "agreement": "They agree on its sign, and span 0.27 eV (2% of ωB97M-V's).", "of_which_eV": {"zero-point": -0.15, "spin–orbit": 0.0}, "dissociation_energy_of_FeCp(OH)⁺_into_these_in_ωB97M-V_eV": 9.65}, {"dissociative attachment": "e⁻ + FeCp(OH) → FeCp⁻ + OH", "eV": {"ωB97M-V": 3.76, "PBE0-D3(BJ)": 3.73, "r²SCAN-D4": 3.63, "B2GP-PLYP-D3(BJ)": 3.83, "CCSD(T)": 3.8}, "agreement": "They agree on its sign, and span 0.20 eV (5% of ωB97M-V's).", "of_which_eV": {"zero-point": -0.16, "spin–orbit": 0.0}, "dissociation_energy_of_FeCp(OH)⁻_into_these_in_ωB97M-V_eV": 4.42}, {"dissociative attachment": "e⁻ + FeCp(OH) → FeCp + OH⁻", "eV": {"ωB97M-V": 2.92, "PBE0-D3(BJ)": 2.8, "r²SCAN-D4": 2.83, "B2GP-PLYP-D3(BJ)": 2.74, "CCSD(T)": 2.79}, "agreement": "They agree on its sign, and span 0.18 eV (6% of ωB97M-V's).", "of_which_eV": {"zero-point": -0.1, "spin–orbit": 0.0}, "dissociation_energy_of_FeCp(OH)⁻_into_these_in_ωB97M-V_eV": 3.58}, {"ion pair": "e⁻ + FeCp(OH) → FeCp⁺ + OH⁻ + e⁻", "eV": {"ωB97M-V": 9.41, "PBE0-D3(BJ)": 9.41, "r²SCAN-D4": 9.51, "B2GP-PLYP-D3(BJ)": 9.42, "CCSD(T)": 9.52}, "agreement": "They agree on its sign, and span 0.11 eV (1% of ωB97M-V's).", "of_which_eV": {"zero-point": -0.1, "spin–orbit": 0.0}}]}], "notes": ["In ωB97M-V the lowest dissociative ionisation here is e⁻ + FeCp(OH) → FeCp⁺ + OH + 2 e⁻, at 11.12 eV. It's the lowest in the other methods too.", "In ωB97M-V the lowest dissociative attachment here is e⁻ + FeCp(OH) → Fe(OH) + Cp⁻, at 1.95 eV. It's the lowest in the other methods too."]}, "structures": [{"species": "FeCp(OH)", "spin": "quintet", "⟨S²⟩_in_ωB97M-V": 6.01, "in_ωB97X-D3(BJ)": {"parts": [{"part": "Fe", "count": 1, "Hirshfeld_charge_e": 0.4, "Hirshfeld_spin": 3.57}, {"part": "Cp", "count": 1, "distances_Å": {"Fe–C": [2.233, 2.234, 2.291, 2.292, 2.328]}, "Hirshfeld_charge_e": -0.11, "Hirshfeld_spin": 0.25}, {"part": "OH", "count": 1, "distances_Å": {"Fe–O": 1.804}, "Hirshfeld_charge_e": -0.29, "Hirshfeld_spin": 0.18}], "angles_degrees": {"Cp–Fe–O": [174]}, "zero_point_energy_eV": 2.61, "atoms_Å": "Fe 0.000 0.000 0.000; C 1.172 1.902 0.031; C 0.381 1.903 1.217; C -0.988 1.936 0.836; C -1.052 1.951 -0.583; C 0.282 1.930 -1.088; H 2.261 1.906 -0.014; H 0.761 1.882 2.240; H -1.841 1.931 1.516; H -1.963 1.976 -1.182; H 0.572 1.965 -2.138; O -0.041 -1.801 0.102; H 0.019 -2.398 -0.647"}}, {"species": "FeCp(OH)⁺", "spin": "quartet", "⟨S²⟩_in_ωB97M-V": 4.15, "spins_relaxed": ["doublet", "quartet", "sextet"], "electronic_energies_of_other_low_spins_over_this_one_eV": {"sextet": {"ωB97M-V": 0.15, "PBE0-D3(BJ)": 0.04, "r²SCAN-D4": 0.15, "B2GP-PLYP-D3(BJ)": -0.14}, "doublet": {"ωB97M-V": 0.16, "PBE0-D3(BJ)": 0.35, "r²SCAN-D4": 0.1, "B2GP-PLYP-D3(BJ)": 0.29}}, "starts_relaxed": {"by the learned potential": 66, "by DFT": 6}, "in_ωB97X-D3(BJ)": {"parts": [{"part": "Fe", "count": 1, "Hirshfeld_charge_e": 0.54, "Hirshfeld_spin": 3.14}, {"part": "Cp", "count": 1, "distances_Å": {"Fe–C": [2.177, 2.181, 2.185, 2.29, 2.291]}, "Hirshfeld_charge_e": 0.57, "Hirshfeld_spin": -0.34}, {"part": "OH", "count": 1, "distances_Å": {"Fe–O": 1.715}, "Hirshfeld_charge_e": -0.11, "Hirshfeld_spin": 0.2}], "angles_degrees": {"Cp–Fe–O": [169]}, "zero_point_energy_eV": 2.611, "atoms_Å": "Fe 0.000 0.000 0.000; C 1.185 1.829 0.068; C 0.387 1.847 1.299; C -0.947 1.862 0.938; C -1.014 1.853 -0.528; C 0.307 1.894 -1.045; H 2.277 1.808 0.028; H 0.792 1.813 2.312; H -1.808 1.842 1.608; H -1.937 1.857 -1.114; H 0.593 1.929 -2.097; O -0.082 -1.704 0.172; H 0.029 -2.528 -0.315"}}, {"species": "FeCp(OH)⁻", "spin": "quartet", "⟨S²⟩_in_ωB97M-V": 3.87, "spins_relaxed": ["doublet", "quartet", "sextet"], "starts_relaxed": {"by the learned potential": 66, "by DFT": 7}, "in_ωB97X-D3(BJ)": {"parts": [{"part": "Fe", "count": 1, "Hirshfeld_charge_e": -0.01, "Hirshfeld_spin": 2.87}, {"part": "Cp", "count": 1, "distances_Å": {"Fe–C": [2.278, 2.284, 2.424, 2.436, 2.523]}, "Hirshfeld_charge_e": -0.57, "Hirshfeld_spin": 0.06}, {"part": "OH", "count": 1, "distances_Å": {"Fe–O": 1.88}, "Hirshfeld_charge_e": -0.42, "Hirshfeld_spin": 0.07}], "angles_degrees": {"Cp–Fe–O": [171]}, "zero_point_energy_eV": 2.551, "atoms_Å": "Fe 0.000 0.000 0.000; C 1.049 2.021 0.069; C 0.251 2.061 1.250; C -1.113 2.094 0.861; C -1.171 2.063 -0.556; C 0.164 2.020 -1.054; H 2.139 2.038 0.030; H 0.625 2.057 2.276; H -1.971 2.082 1.537; H -2.082 2.057 -1.159; H 0.457 2.037 -2.105; O 0.003 -1.875 0.134; H -0.337 -2.256 -0.683"}}], "notes_on_the_results": {"doubts": ["The methods disagree on the spin of FeCp(OH)⁺: the sextet is lower in B2GP-PLYP-D3(BJ), by up to 0.14 eV. The relaxed FeCp(OH)⁺ is taken as the quartet in every method.", "In ωB97M-V, FeCp(OH)⁺ is a mixture of spins (⟨S²⟩ is 4.15, against 3.75 for a pure quartet), and no energy is corrected for that.", "In the reference determinant of CCSD(T), FeCp(OH)⁻ is a mixture of spins (⟨S²⟩ is 4.26, against 3.75 for a pure quartet), which makes CCSD(T) and B2GP-PLYP-D3(BJ) less sure.", "In B2GP-PLYP-D3(BJ), FeCp(OH)⁻ slid away from the electronic state that it started in.", "The methods disagree on the spin of Fe(OH): the quartet is lower in ωB97M-V, by up to 0.06 eV. The relaxed Fe(OH) is taken as the sextet in every method.", "The quartet of FeCp lies too close to its sextet to be sure of its spin.", "In ωB97M-V, FeCp(OH)⁺ at the neutral's structure is a mixture of spins (⟨S²⟩ is 4.25, against 3.75 for a pure quartet), and no energy is corrected for that.", "In the reference determinant of CCSD(T), FeCp(OH)⁻ at the neutral's structure is a mixture of spins (⟨S²⟩ is 4.49, against 3.75 for a pure quartet), which makes CCSD(T) and B2GP-PLYP-D3(BJ) less sure.", "In B2GP-PLYP-D3(BJ), FeCp(OH)⁻ at the neutral's structure slid away from the electronic state that it started in."]}, "run_times": ["ωB97X-D3(BJ) relaxations of a neutral species, with its vibrations, and its single points in four functionals and with spin–orbit coupling, and its ions at that structure, its Hartree–Fock orbitals and its dipole in small fields, in PySCF, 2 runs (11 to 13 atoms): 960 to 1,977 s each on 8 vCPUs (AMD EPYC).", "CCSD(T) in a quadruple-zeta basis, in PySCF, 6 runs (13 atoms): 1,634 to 7,627 s each on 32 vCPUs (AMD EPYC, Intel Xeon).", "search over the ions' shapes, conformers and spins, with the learned potential OrbMol-v2, 4 runs (3 to 13 atoms): 19 to 157 s each on 4 vCPUs (AMD EPYC).", "ωB97X-D3(BJ) relaxations of a cation, with its vibrations, and its single points in four functionals and with spin–orbit coupling, in PySCF, 2 runs (11 to 13 atoms): 1,274 to 1,754 s each on 8 vCPUs (AMD EPYC).", "ωB97X-D3(BJ) relaxations of an anion, with its vibrations, and its single points in four functionals and with spin–orbit coupling, in PySCF, 2 runs (11 to 13 atoms): 1,187 to 2,781 s each on 8 vCPUs (AMD EPYC).", "search over shapes, conformers and spins, with the learned potential OrbMol-v2 (3 atoms): 10 s on 4 vCPUs (AMD EPYC).", "ωB97X-D3(BJ) relaxations of a neutral species, with its vibrations, and its single points in four functionals and with spin–orbit coupling, and its ions at that structure, its Hartree–Fock orbitals and its dipole in small fields, in PySCF, 3 runs (2 to 10 atoms): 21 to 519 s each on 4 vCPUs (AMD EPYC).", "CCSD(T) in a quadruple-zeta basis, in PySCF, 6 runs (3 to 10 atoms): 56 to 487 s each on 8 vCPUs (AMD EPYC, Intel Xeon).", "ωB97X-D3(BJ) relaxations of a cation, with its vibrations, and its single points in four functionals and with spin–orbit coupling, in PySCF, 3 runs (2 to 10 atoms): 16 to 537 s each on 4 vCPUs (AMD EPYC, Intel Xeon).", "ωB97X-D3(BJ) relaxations of an anion, with its vibrations, and its single points in four functionals and with spin–orbit coupling, in PySCF, 3 runs (2 to 10 atoms): 16 to 441 s each on 4 vCPUs (AMD EPYC, Intel Xeon).", "CCSD(T) in a quadruple-zeta basis, in PySCF, 6 runs (11 atoms): 1,417 to 2,876 s each on 16 vCPUs (AMD EPYC, Intel Xeon).", "CCSD(T) in a quadruple-zeta basis, in PySCF, 3 runs (2 atoms): 8 s each on 4 vCPUs (AMD EPYC)."]}